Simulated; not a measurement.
{"formula": "KBaAs", "space_group": "P6_3/mmc", "property": "relaxed structure and formation energy", "method": {"name": "r²SCAN+rVV10", "program": "dft"}, "notes": ["A learned potential took the relaxation's first steps, and DFT finished it. No distortion of lower symmetry was looked for, except any that an order of spins or orbitals brings, so the crystal may be unstable against one.", "The hull is built from a list of measured and predicted phases of these elements, in the same method. Most of those were relaxed by a learned potential and then loosely by DFT, which in a few left the potential's cell as it was.", "The formation energy is relative to bcc K, bcc Ba and grey As."], "caution": "Some of these results are doubtful; see the notes after them.", "structure": {"cell": {"a": 5.669, "c": 7.062}, "sites": [["K", "2a", 0, 0, 0], ["Ba", "2c", "1/3", "2/3", 0.25], ["As", "2d", "1/3", "2/3", 0.75]], "relaxed_in": "r²SCAN+rVV10", "before_relaxation": {"source": "a guess, made by putting other elements into another crystal's structure, and relaxing or resizing it with learned potentials", "space_group": "P6_3/mmc", "cell": {"a": 5.713, "c": 7.158}, "sites": [["K", "2a", 0, 0, 0], ["Ba", "2c", "1/3", "2/3", 0.25], ["As", "2d", "1/3", "2/3", 0.75]]}}, "values": {"formation_energy_eV_per_atom": -1.015, "energy_above_hull_meV_per_atom": 0, "cohesive_energy_eV_per_atom": 3.09, "band_gap_eV": 0.89, "gap_is_direct": false, "least_direct_gap_eV": 1.08, "density_g_per_cm3": 4.25, "volume_Å3_per_atom": 32.75, "magnetic_order": "none", "dimensions_of_bonding": 3, "is_polar": false, "nearest_neighbours_Å": {"Ba–As": 3.27, "K–K": 3.53}, "neighbours": {"K": "2 K at 3.53 Å, 6 Ba at 3.72 Å and 6 As at 3.72 Å [KAs₆ octahedron, angles 81 to 99°]", "Ba": "5 As (3 at 3.27 and 2 at 3.53 Å) and 6 K at 3.72 Å [BaAs₅ trigonal bipyramid]", "As": "5 Ba (3 at 3.27 and 2 at 3.53 Å) and 6 K at 3.72 Å"}, "lowest_mixture_of_other_formulas": [{"formula": "Ba3As2", "space_group": "I-42d", "share_of_atoms": 0.556, "formation_energy_eV_per_atom": -1.353, "structure_is_by_analogy": true}, {"formula": "K3As", "space_group": "P6_3/mmc", "share_of_atoms": 0.444, "formation_energy_eV_per_atom": -0.468, "structure_is_from": "the Materials Project"}], "energy_above_that_mixture_meV_per_atom": -55}, "notes_on_the_results": {"notes": ["Through its 5 As, Ba shares edges with 6 Ba, and corners with 8 Ba (Ba–As–Ba 120 to 180°). That count leaves out K.", "Another structure of this formula, one from Alexandria in space group Pnma, lies 32 meV per atom above the crystal.", "The relaxed crystal is itself among the listed phases, one built by analogy with a form of KBaSb.", "No moments survive from a start with parallel spins.", "The band gap is indirect, from Γ to K. The least direct gap lies at Γ.", "At its size, the gap in r²SCAN+rVV10 is typically 20 to 40% too narrow, by our tests, and can be under half the real one."], "on_the_method": {"known_error": "On compounds with a large volume per atom in our tests, it missed measured formation enthalpies by 0.06 eV per atom and volumes by 1.7% on average. Its competing phases and elements may have used any of our builds. Put on one zero, their energies agreed within 0.13 meV per atom in nine of ten, but about one magnetic run in fifty ended in another state."}}, "run_times": {"relaxation_and_ground_state": ["The learned potential PET-MAD, first guess at the structure, which DFT may not use (6 atoms): 17 s on 4 vCPUs (AMD EPYC).", "r²SCAN+rVV10 single point, 2 runs (6 atoms): 8 s (4×4×4 k-mesh, spin-polarised) and 8 s (294 k-points) on 4 vCPUs.", "r²SCAN+rVV10 relaxation (6 atoms, 4×4×4 k-mesh, 4 steps): 9 s on 4 vCPUs (Intel Xeon).", "r²SCAN+rVV10 single point with band energies, 3 runs (6 atoms, 180 k-points): from 6 s (bands at 8 k-points) to 10 s (bands at 79 k-points) on 4 vCPUs, summing to 23 s.", "Together these used 4.3 vCPU-minutes."]}}